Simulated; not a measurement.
{"formula": "NiSeO2", "space_group": "P1", "property": "magnetic ordering temperature, exchange couplings and magnons", "method": {"name": "r²SCAN+U (U = 2.4 eV on Ni) fit to collinear orders' energies, with a classical Monte Carlo", "program": "The DFT code and UppASD 6.0.2", "known_error": "On oxides and fluorides with a U it was mostly too low, and came within a quarter of the measured ordering temperature for 7 of 9 in our first test but only 1 of 11 in a second, where it gave 0.1 to 2 times the measured one, and it was far too high for a ferromagnetic iodide."}, "notes": ["The couplings are from the energies of collinear orders, with the relaxed crystal held. 30 runs were made, in cells of up to 32 atoms. The k-meshes have 24 to 80 points.", "The magnons are from linear spin-wave theory without anisotropy.", "The Curie–Weiss temperature is much rougher than an ordering temperature, and can have the wrong sign where couplings compete.", "A coupling's neighbours are the number of such pairs that an atom of its first site has, on average.", "With the same couplings, quantum spins S would have mean-field and Curie–Weiss temperatures (S + 1)/S times as large as these classical ones.", "With a U the couplings and magnons may still be too strong. Classical spins order too low, which can hide that in the temperature.", "An element's sites are numbered as they come in the structure.", "The remaining notes are on the crystal's structure and ground state.", "In our tests on oxides of divalent Mn or Ni, the gap in r²SCAN with a U was mostly too narrow, by up to 1.8 eV.", "r²SCAN+U can choose the wrong magnetic order, or give one to a crystal that really has none."], "caution": "Some of these results are doubtful; see the notes after them.", "structure": {"cell": {"a": 3.778, "b": 5.505, "c": 5.833, "alpha": 79.81, "beta": 80.79, "gamma": 85.1}, "sites": [["Ni", "1a", 0, 0, 0], ["Ni", "1a", 0.2577, 0.4126, 0.1699], ["Se", "1a", 0.4406, 0.9246, 0.2762], ["Se", "1a", 0.9565, 0.505, 0.7476], ["O", "1a", 0.1987, 0.6816, 0.8797], ["O", "1a", 0.2202, 0.2439, 0.7284], ["O", "1a", 0.2791, 0.6207, 0.4018], ["O", "1a", 0.7772, 0.3469, 0.0662]], "relaxed_in": "r²SCAN+U (U = 2.4 eV on Ni)", "starting_structure": "a calculated one from the Alexandria database"}, "values": {"neel_temperature_K": 28, "mean_field_temperature_K": 110, "curie_weiss_temperature_K": -124, "model_keeps_the_order": true, "magnon_bandwidth_meV": 24, "fastest_magnon_speed_km_per_s": 8.2, "slowest_magnon_speed_km_per_s": 1.9, "mean_spins_with_what_they_induce_μB": {"Ni1": 2.0, "Ni2": 2.0}, "chief_couplings": [{"pair": "Ni1–Ni2", "distance_Å": 2.93, "neighbours": 1, "spins": "parallel", "J_meV": -1.0}, {"pair": "Ni1–Ni2", "distance_Å": 3.32, "neighbours": 1, "spins": "opposed", "J_meV": -1.7}, {"pair": "Ni1–Ni2", "distance_Å": 3.58, "neighbours": 1, "spins": "opposed", "J_meV": -21.0}, {"pair": "Ni1–Ni2", "distance_Å": 4.34, "neighbours": 1, "spins": "parallel", "J_meV": -0.49}, {"pair": "Ni1–Ni2", "distance_Å": 5.73, "neighbours": 1, "spins": "opposed", "J_meV": 0.8}, {"pair": "Ni1–Ni2", "distance_Å": 6.19, "neighbours": 1, "spins": "parallel", "J_meV": -0.44}, {"pair": "Ni1–Ni1", "distance_Å": 3.78, "neighbours": 2, "spins": "opposed", "J_meV": -4.0}, {"pair": "Ni2–Ni2", "distance_Å": 3.78, "neighbours": 2, "spins": "opposed", "J_meV": -1.4}, {"pair": "Ni2–Ni2", "distance_Å": 5.51, "neighbours": 2, "spins": "opposed", "J_meV": -2.2}, {"pair": "Ni2–Ni2", "distance_Å": 5.83, "neighbours": 2, "spins": "opposed", "J_meV": -0.7}]}, "ground_state": {"method": "r²SCAN+U", "program": "dft", "energy_above_hull_meV_per_atom": 327, "magnetic_order": "antiferromagnetic"}, "notes_on_the_results": {"notes": ["They are fitted to E = −Σ J e·e over pairs of unit vectors, so a positive J favours parallel spins. There are 16 couplings, out to 6.4 Å, which take in those of longer bonds. Of the couplings, 6 are too small to tell from none, and taken as none. The fit has no separate term for one bond within that reach, at 6.41 Å, so its coupling is either missing or taken in by others. The fit misses the energies by 0.10 meV per spin, where those energies span 30 meV per spin.", "All of one atom's couplings add up to: Ni1 +28.0, Ni2 +28.7 meV. In such a sum each counts as positive where it favours this order. In the model, parallel spins lie 30 meV per spin above this order, with the structure held.", "In the model this order is stable against every small turn, so no spiral, canting or other order lies lower."]}, "run_times": {"this_property": ["r²SCAN+U single point, 28 runs (spin-polarised): from 9 s (16 atoms, 40 k-points) to 43 s (32 atoms, 24 k-points) on 16 vCPUs (AMD EPYC), summing to 7.7 min.", "r²SCAN+U single point, 2 runs (8 atoms, 80 k-points, spin-polarised): 28 s each on 4 vCPUs (AMD EPYC).", "UppASD, classical Heisenberg Monte Carlo temperature scan with the model's ground state and spin waves (4 spins and 20 couplings per cell, supercells of some thousands of spins): 25 s on 16 vCPUs (AMD EPYC).", "Together these used 2.2 vCPU-hours."]}}